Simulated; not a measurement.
{"formula": "Sr2CaSnO", "space_group": "P4/mmm", "property": "optical response and colour of a metal", "method": {"name": "r²SCAN+rVV10", "program": "dft", "known_error": "In our tests on 21 metals, its reflectance near 633 nm missed the measured one by 4 percentage points in the median, but by 19 to 28 in copper, TiN and AuAl₂, and in an earlier test by 38 in VN."}, "notes": ["The spectrum is that of independent particles, without local fields or spin–orbit coupling. The free electrons' damping isn't calculated, but taken as 0.1 eV. The transitions between bands are smeared by 0.1 eV, and their lifetimes, which would smooth peaks and dips, are left out.", "A reflectance is a flat surface's at normal incidence, and the colour is that of its mirror reflection in daylight. They and ε are means over polarisations. The film is free-standing and has that mean ε, and the sunlight is AM1.5G. The sphere is far smaller than the wavelength, and a value for a range is a mean over photon energy."], "caution": "Some of these results are doubtful; see the notes after them.", "structure": {"cell": {"a": 5.086, "c": 4.895}, "sites": [["Sr", "2e", 0, 0.5, 0.5], ["Ca", "1a", 0, 0, 0], ["Sn", "1c", 0.5, 0.5, 0], ["O", "1b", 0, 0, 0.5]], "relaxed_in": "r²SCAN+rVV10", "starting_structure": "a calculated one from the Alexandria database"}, "values": {"unscreened_plasma_energy_of_free_electrons_eV": null, "polarisation_of_plasmon_and_onset": "none, as they are those of the mean ε", "lowest_plasmon_eV": null, "interband_onset_eV": null, "reflectance_percent": {"450 nm": 35, "550 nm": 34, "633 nm": 34, "650 nm": 34}, "permittivity_at_633_nm": {"ε1": 8.7, "ε2": 8.4}, "interband_ε2": {"0.5 eV": 7.7, "0.75 eV": 7.0, "1 eV": 7.0, "1.25 eV": 7.4, "1.5 eV": 7.7, "2 eV": 8.5, "3 eV": 11, "5 eV": 4.7}, "colour_CIELAB": {"L*": 65, "a*": 1, "b*": -2, "C*": 2}, "sunlight_absorbed_by_an_opaque_piece_percent": 65, "daylight_through_a_10_nm_film_percent": 42, "width_of_hyperbolic_range_eV": 0.0, "absorption_of_a_small_sphere_in_water_um2_per_um3": {"400 to 700 nm": 12, "700 to 1350 nm": 4.4}, "mean_interband_ε2_from_800_to_2500_nm": 7.3}, "ground_state": {"method": "r²SCAN+rVV10", "program": "dft", "energy_above_hull_meV_per_atom": 23, "magnetic_order": "none"}, "notes_on_the_results": {"notes": ["In this method it is a semimetal, whose few free carriers depend on how the Fermi level is smeared. Their plasma energy comes out about 0.4 eV (0.3 across c and 0.5 along c), which is too rough to count as a value, and the plasmon gets none either.", "Up to 8 eV, the mean ε₂ of the transitions between bands has local peaks of 12 at 3.1 eV and 8.7 at 4.2 eV. It is already over 1 at 0.3 eV, the lowest energy that is looked at, so no onset is given.", "At 633 nm, depending on the polarisation, it reflects 35% across c and 33% along c, a contrast of 2 points.", "The absorption of a small sphere of it in water has no strong, clear peak between 0.5 and 5 eV, but rises to 98 μm² per μm³ by 5 eV. The sphere's plasmon needs ε₁ near −3.5 and a small ε₂.", "From 4.99 eV to 5.58 eV, ε₁ is negative for one polarisation and positive for another, and that is the widest of several such stretches. But to count as hyperbolic it has to be larger in size than ε₂ in both, and no such range is 0.05 eV wide. Within that stretch it comes nearest at 5.36 eV, where ε is −1.4 + 3.9i across c and 1.2 + 5.2i along c.", "The remaining notes are on the crystal's structure and ground state.", "The ground state's bands, in r²SCAN+rVV10, touch or overlap only slightly, and that functional can close a real gap."]}, "run_times": {"this_property": ["r²SCAN+rVV10 single point with independent-particle optics (5 atoms, 250 k-points, 76 bands, k·p interpolation between the k-points): 34 s on 4 vCPUs (AMD EPYC)."]}}